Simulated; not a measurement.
{"subject": "a clean grain boundary", "material": "Sn (β-tin)", "boundary": "(201)[010] symmetric tilt boundary", "method": "Plane-wave PAW DFT in our DFT code, at 0 K, without vibrations or spin–orbit coupling. The cell is a periodic bicrystal of 52 atoms, with two equivalent boundaries about 14 Å apart. r²SCAN relaxed its atoms (to 0.01 eV/Å, from a shaken start in place of the program's test for saddles) and its third vector, with the other two held at r²SCAN's bulk lattice. The boundary's energy is the bicrystal's excess over the perfect crystal, on the same k-points in the plane. The work of separation is the energy to part one boundary into two faces in the same repeat, so it has no plastic work and no larger reconstruction. The faces are as the cut leaves them, and may keep part of the boundary. r²SCAN relaxed the faces on a coarser mesh, and their energy is on the bicrystal's. The values in PBEsol and RPBE are single points on r²SCAN's structures, scaled evenly to each method's own bulk volume. The bicrystal's mesh has 72 k-points, a Gaussian smearing of 0.15 eV is extrapolated to none, and the smooth cutoff's middle is 450 eV in r²SCAN, 450 eV in PBEsol and 450 eV in RPBE. The search for lower electronic states was on for these energies.", "search": "Potentials only proposed the structures. 9,326 trials, many with annealing, varied the grains' slide and the boundary's number of atoms, in repeats of up to 2 coincidence cells. Most ran on the learned potential NEP89, and the learned potential PET-MAD ranked the best. The first two searches, which were independent, ended on the same energy. r²SCAN relaxed 4 candidates, and this is the lowest that ended soundly, or the simplest within 0.003 J/m² plus 0.7% of it. The cut is the weakest that the potential found among 31 flat and wavy ones.", "lab_check": "This sort missed its lab check, of clean boundaries in metals. The median of three of our higher-energy boundaries stood for a polycrystal. The energies were measured hot, and ours are at 0 K. Works of separation are unchecked.", "our_tests": "These are of samples from all our crystals. Of 62 boundaries searched again, about three times as long and from other seeds, 4 fell by 3 to 5% in energy and no other by over 1%. In 30, grains 1.7 times as thick changed the energy by 1.3% on average (at most 6.5%), and the excess volume by 0.03 Å (10% of its mean). Relaxing 13 again, with no symmetry and the program's own tolerances and test for saddles, left 12 within 0.5%, while one grain of the other transformed. On six, VASP's r²SCAN was within 3% of our DFT code's in the work of separation, and in the energy within 4%, or 0.003 J/m² for a twin of 0.02.", "doubts": ["In our r²SCAN single points α-tin lies about 0.12 eV an atom below β-tin, and the simple hexagonal form only 0.006 above, so open or wide cores may be favoured.", "Some of these results are doubtful; see the notes after them."], "geometry": {"relation": "The upper grain is the lower one turned by 180° about the boundary's normal.", "disorientation_deg": 85, "lower_grain's_directions": {"x": "[010]", "y": "[-102]"}, "r²SCAN_lattice_constants_A": [5.883, 5.883, 3.189], "in_series": ["symmetric tilt about [010], at 95° (the tilt angle, which is 0° on (001))", "twins by 180° about the boundary's normal"]}, "boundary_energy_J_m2": {"r²SCAN": 0.173, "PBEsol": 0.22, "RPBE": 0.145}, "work_of_separation_J_m2": {"r²SCAN": 0.89, "PBEsol": 1.0, "RPBE": 0.51}, "agreement": "The methods agree on the sign of the boundary's energy, and span 43% of r²SCAN's value. The methods agree on the sign of the work of separation, and span 55% of r²SCAN's value.", "r²SCAN_plain_faces": {"about": "r²SCAN relaxed the perfect crystal's slab, 14 Å thick or more and in its smallest repeat, at the flat cut on this plane that the potential found weakest. Where the grains' planes differ, it's the mean of their two slabs. The work to those faces is the work of that cleaving less the boundary's energy. ", "work_of_cleaving_the_perfect_crystal_J_m2": 0.94, "work_of_separation_to_those_faces_J_m2": 0.77}, "r²SCAN_form": {"about": "A bond joins atoms within 4.12 Å. An atom is disturbed if its nearest shells, of twelve or more atoms, lie, as a root mean square, over a tenth of the shortest bond from their places in either grain. A hole's radius is the distance from its middle to the nearest nucleus. Counts are for one boundary.", "excess_volume_A3_per_A2": 0.21, "repeat_in_coincidence_cells": 1, "repeat's_area_A2": 51.0, "the_boundary's_plane_is": "a glide plane", "disturbed_atoms_per_nm2": 27.4, "net_bonds_missing_per_nm2": 11.8, "bonds_cut_in_separation_per_nm2": 19.6, "shortest_distances_A": {"bicrystal": {"Sn–Sn": 2.95}, "bulk": {"Sn–Sn": 3.05}}, "roomiest_hole's_radius_A": {"bicrystal": 2.62, "bulk": 2.27}}, "r²SCAN_sites": {"about": "The 11 most disturbed of the boundary's unlike sites, and then the bulk's.", "columns": ["element", "height_over_the_boundary_A", "in_each_repeat", "bonds", "shortest_bond_A", "mean_bond_A", "voronoi_volume_A3", "bader_charge_e"], "rows": [["Sn", 0.32, 2, 9, 3.0, 3.35, 29.1, -0.01], ["Sn", 1.08, 2, 8, 2.95, 3.27, 29.7, -0.01], ["Sn", 1.72, 2, 9, 2.95, 3.32, 28.2, 0.02], ["Sn", 2.25, 2, 10, 3.06, 3.41, 29.1, 0.02], ["Sn", 2.1, 2, 9, 2.99, 3.31, 26.8, 0.0], ["Sn", 2.9, 2, 9, 3.0, 3.37, 29.1, -0.05], ["Sn", 3.91, 2, 10, 3.01, 3.35, 26.7, 0.03], ["Sn", 4.09, 2, 10, 3.01, 3.38, 27.4, -0.02], ["Sn", 5.74, 2, 10, 3.0, 3.36, 27.4, 0.01], ["Sn", 4.75, 2, 10, 2.99, 3.41, 27.9, 0.01], ["Sn", 5.31, 2, 10, 3.01, 3.34, 27.2, 0.02], ["Sn", "bulk", null, 10, 3.05, 3.37, 27.6, 0.0]]}, "r²SCAN_other_forms": [{"repeat_in_coincidence_cells": 1, "boundary_energy_J_m2": 0.174, "excess_volume_A3_per_A2": 0.2}, {"repeat_in_coincidence_cells": 1, "boundary_energy_J_m2": 0.238, "excess_volume_A3_per_A2": 0.13}], "r²SCAN_structure": {"about": "The relaxed bicrystal, in Cartesian Å. One boundary lies at z = 14.26, and the other at about 0.", "cell": [[5.883, 0.0, 0.0], [0.0, 8.677, 0.0], [0.0, 0.0, 28.521]], "atoms": ["Sn 1.47 3.31 0.32", "Sn 4.41 3.87 1.08", "Sn 4.41 0.45 1.72", "Sn 1.47 0.89 2.10", "Sn 1.47 5.80 2.25", "Sn 4.41 6.37 2.90", "Sn 4.41 2.69 3.91", "Sn 1.47 3.31 4.09", "Sn 1.47 8.18 4.75", "Sn 4.41 0.01 5.31", "Sn 4.41 5.19 5.74", "Sn 1.47 5.56 6.20", "Sn 1.47 1.85 6.84", "Sn 4.41 2.48 7.42", "Sn 4.41 7.46 8.06", "Sn 1.47 7.83 8.52", "Sn 1.47 4.33 8.95", "Sn 4.41 4.84 9.51", "Sn 4.41 1.03 10.17", "Sn 1.47 1.65 10.35", "Sn 1.47 6.65 11.36", "Sn 4.41 7.21 12.01", "Sn 4.41 3.45 12.16", "Sn 1.47 3.89 12.54", "Sn 1.47 0.47 13.18", "Sn 4.41 1.03 13.94", "Sn 4.41 5.37 14.58", "Sn 1.47 4.81 15.34", "Sn 1.47 8.23 15.98", "Sn 4.41 7.79 16.36", "Sn 4.41 2.87 16.52", "Sn 1.47 2.31 17.16", "Sn 1.47 5.98 18.17", "Sn 4.41 5.37 18.35", "Sn 4.41 0.50 19.01", "Sn 1.47 8.67 19.57", "Sn 1.47 3.49 20.00", "Sn 4.41 3.12 20.46", "Sn 4.41 6.82 21.10", "Sn 1.47 6.19 21.68", "Sn 1.47 1.22 22.32", "Sn 4.41 0.85 22.78", "Sn 4.41 4.35 23.21", "Sn 1.47 3.84 23.77", "Sn 1.47 7.65 24.43", "Sn 4.41 7.03 24.61", "Sn 4.41 2.03 25.62", "Sn 1.47 1.47 26.27", "Sn 1.47 5.23 26.42", "Sn 4.41 4.79 26.80", "Sn 4.41 8.21 27.44", "Sn 1.47 7.65 28.20"]}, "notes_on_the_results": {"doubts": ["Few or none of the search's random starts led straight to this form, so a lower one may well exist.", "With all its atoms free, the cleaved cell's thin grains or its second boundary changed, and r²SCAN's work of separation was 0.86 J/m². So the half of it around that boundary was held, which can leave the work a few per cent high.", "The grains are distorted even in their middles (an atom's neighbours lie up to 0.20 Å from their places), so the two boundaries interact. ", "Its other forms may differ from it only in their grains' thickness.", "54% of the cell's atoms fit neither grain, so this is a wide layer, perhaps of another phase, whose energy needn't be a sharp boundary's and may depend on the cell.", "So small an energy is sensitive to the k-points. "]}, "run_times": ["search for the boundary's low forms, on the learned potential NEP89 (in LAMMPS) and the learned potential PET-MAD, 4 runs: 725 to 1,008 s each on 16 vCPUs (AMD EPYC, Intel Xeon).", "r²SCAN relaxation of the bulk, in our DFT code (2 atoms): 117 s on 16 vCPUs (AMD EPYC).", "r²SCAN relaxation of one form of the boundary, with single points of it and of the perfect crystal, in our DFT code, 4 runs (52 to 56 atoms): 168 to 321 s each on 16 vCPUs (AMD EPYC, AMD EPYC 9755, Intel Xeon).", "r²SCAN single points of the bicrystal and the perfect crystal, in our DFT code, 3 runs (52 to 56 atoms): 211 to 369 s each on 16 vCPUs (Intel Xeon).", "search for the weakest cut, on the learned potential PET-MAD, 2 runs (52 atoms): 45 to 67 s each on 16 vCPUs (AMD EPYC, Intel Xeon).", "r²SCAN relaxation and single point of the cleaved cell, in our DFT code, 3 runs (26 to 52 atoms): 255 to 675 s each on 16 vCPUs (Intel Xeon).", "PBEsol relaxation of the bulk, in our DFT code (2 atoms): 77 s on 16 vCPUs (AMD EPYC).", "PBEsol single points of the bicrystal and the perfect crystal, in our DFT code (52 atoms): 195 s on 16 vCPUs (Intel Xeon).", "PBEsol single point of the cleaved cell, in our DFT code (52 atoms): 171 s on 16 vCPUs (AMD EPYC).", "RPBE relaxation of the bulk, in our DFT code (2 atoms): 103 s on 16 vCPUs (AMD EPYC).", "RPBE single points of the bicrystal and the perfect crystal, in our DFT code (52 atoms): 540 s on 16 vCPUs (Intel Xeon).", "RPBE single point of the cleaved cell, in our DFT code (52 atoms): 134 s on 16 vCPUs (AMD EPYC).", "search for the perfect crystal's weakest flat cut, on the learned potential PET-MAD (26 atoms): 38 s on 8 vCPUs (AMD EPYC)."]}